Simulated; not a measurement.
{"formula": "Na4PaNp3N8", "space_group": "R-3m", "property": "plasma frequency and Fermi velocity", "method": {"name": "r²SCAN", "program": "The DFT code and BoltzTraP2 26.3.1", "known_error": "In our tests on 28 metals, its plasma frequencies missed the measured ones by 13% in the median and were mostly too high, most of all in the magnets Fe and FeSn, at 1.7 and 2.6 times the measured."}, "notes": ["The sums over the Fermi surface are at 300 K, without spin–orbit coupling. The plasma frequency is Drude's, unscreened. All electrons are taken to have one mean free path λ, which isn't calculated. Correlations that make electrons heavier are left out.", "In reality an actinide's 5f bands are much changed by spin–orbit coupling and by correlation, which are left out, so these figures are only a rough guide wherever those bands reach the Fermi level.", "These are the figures of the magnetic order that is given, and can change much with that order.", "The remaining notes are on the crystal's structure and ground state.", "Few compounds of Pa have been made, so a missing competing phase is likelier than usual.", "A partly filled 5f shell has several states in r²SCAN, and a calculation can end in one that is up to 0.1 eV per atom above the lowest, with another gap and another ranking of the magnetic orders. In our tests, r²SCAN's volumes for metals with moments on uranium, plutonium or americium ran from 6% too small to 15% too large.", "The ground state's moments on neptunium are the spins alone, without the orbital moments that spin–orbit coupling brings. The real moments on neptunium, and their order, may be quite different, and in many such metals they vanish.", "DFT can miss strong correlation in the 5f bands of protactinium and neptunium, so the real states at the Fermi level may be quite different.", "The ground state's two gaps alone don't show whether spin–orbit coupling has inverted the bands.", "r²SCAN can give a metal moments that are too large, or that the real one lacks, and can choose the wrong order."], "caution": "Some of these results are doubtful; see the notes after them.", "values": {"plasma_frequency_eV": 1.38, "rms_fermi_velocity_1e5_m_per_s": 2.71, "resistivity_times_mean_free_path_1e-16_ohm_m2": 75.1, "lowest_plasma_frequency_eV": 0.12, "highest_plasma_frequency_eV": 1.69, "resistivity_times_mean_free_path_along_best_axis_1e-16_ohm_m2": 50.3, "resistivity_times_mean_free_path_along_worst_axis_1e-16_ohm_m2": null, "spin_polarisation_of_current_percent": 100}, "structure": {"cell": {"a": 7.024, "c": 16.831}, "sites": [["Na", "3a", 0, 0, 0], ["Na", "9e", 0.5, 0, 0], ["Pa", "3b", 0, 0, 0.5], ["Np", "9d", 0.5, 0, 0.5], ["N", "6c", 0, 0, 0.2277], ["N", "18h", 0.1647, 0.8353, 0.1055]], "relaxed_in": "r²SCAN", "starting_structure": "a calculated one from the Alexandria database"}, "ground_state": {"method": "r²SCAN", "program": "dft", "energy_above_hull_meV_per_atom": 28, "magnetic_order": "ferromagnetic", "kind_of_order_is_decided_in_this_method": false}, "notes_on_the_results": {"notes": ["The plasma frequency is 1.69 eV in the ab plane and 0.12 along c, with a root mean square of 1.38.", "The resistivity times λ is 50.3 × 10⁻¹⁶ Ω m² in the ab plane and 6300 along c, with a harmonic mean of 75.1. A product of over 999 isn't given as a value, since it is only rough, and the k-mesh's noise can make it far too low.", "The mean plasma frequency is 1.38 eV for the majority spin and 0.00 eV for the minority spin, which add in squares. In these sums the two spins have 0.15 and 0.00 states per eV and atom. With one relaxation time, the current's spin polarisation is 100%, in favour of the majority spin.", "A plasma frequency under 0.2 eV may be mostly the k-mesh's noise.", "A check of the slopes at some points suggests that the interpolation makes the plasma frequency about 5% too low.", "In this method it has few carriers, whose number rests on a slight overlap of the bands, so these figures are only rough.", "The remaining notes are on the crystal's structure and ground state.", "The magnetic order is undecided, since the lowest states are too close to rank with confidence.", "The ground state's bands, in r²SCAN, touch or overlap only slightly, and that functional can close a real gap."]}, "run_times": {"this_property": ["r²SCAN single point with band energies, 48 runs (16 atoms, 1,024 k-points, spin-polarised): from 71 s (bands at 335 k-points) to 4.7 min (bands at 619 k-points) on 16 vCPUs, summing to 2.2 h.", "BoltzTraP2, band interpolation and Boltzmann transport, 5 runs (16 atoms, 5 bands): from 2 s (44 irreducible k-points) to 17 s (1,834 irreducible k-points) on 4 vCPUs (AMD EPYC), summing to 27 s.", "BoltzTraP2, band interpolation and Boltzmann transport, 2 runs (16 atoms, 5 bands): 88 s (5,340 irreducible k-points) and 17 min (15,457 irreducible k-points) on 32 vCPUs.", "Together these used 46 vCPU-hours."]}}